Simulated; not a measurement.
{"formula": "WMoO6", "space_group": "P2_1/c", "property": "effective masses", "method": {"name": "r²SCAN without spin–orbit coupling or phonons, as the bare bands' conductivity masses, averaged over each edge's carriers at 300 K", "program": "The DFT code and BoltzTraP2 26.3.1"}, "notes": ["A carrier's mass is the harmonic mean over directions.", "The distance to the next band is the least at one k-point, among the states within 0.1 eV of the edge.", "Spin–orbit coupling on its heavy atoms can change the masses markedly.", "Coordinates of k are in the reciprocal axes of the conventional cell."], "caution": "Some of these results are doubtful; see the notes after them.", "structure": {"cell": {"a": 5.208, "b": 5.319, "c": 9.074, "beta": 125.02}, "sites": [["W", "2a", 0, 0, 0], ["Mo", "2d", 0.5, 0, 0.5], ["O", "4e", 0.1781, 0.2167, 0.4626], ["O", "4e", 0.2476, 0.7171, 0.4626], ["O", "4e", 0.3247, 0.0095, 0.2503]], "relaxed_in": "r²SCAN", "starting_structure": "a calculated one from the Materials Project"}, "values": {"electron_mass_mₑ": 0.3, "electron_masses_by_direction_mₑ": {"normal to the ab plane": 0.27, "along b": 0.31, "along a": 0.33}, "electron_density_of_states_mass_mₑ": 1.0, "effective_density_of_conduction_states_at_300_K_per_cm3": 2.5e+19, "conduction_bottom_at": "Γ", "distance_to_the_next_conduction_band_eV": 0.0, "hole_mass_mₑ": 4.0, "hole_masses_by_direction_mₑ": {"along b": 3.1, "along a": 3.5, "normal to the ab plane": 6.7}, "hole_density_of_states_mass_mₑ": 8.8, "effective_density_of_valence_states_at_300_K_per_cm3": 6.5e+20, "valence_top_at": "near k = (0, 0, 0.38)", "distance_to_the_next_valence_band_eV": 0.0}, "ground_state": {"method": "r²SCAN", "program": "dft", "energy_above_hull_meV_per_atom": 75, "magnetic_order": "none"}, "notes_on_the_results": {"notes": ["The gap of these bands, 0.93 eV, is well under HSE06's with spin–orbit coupling, 1.61, so a light band's mass is probably too light.", "The remaining notes are on the crystal's structure and ground state.", "Another structure of this formula, one from our own calculations in space group Pmn2_1, lies 72 meV per atom below the crystal.", "At its size, the gap in r²SCAN is typically 20 to 40% too narrow, by our tests, and can be under half the real one."], "on_the_method": {"known_error": "We have no test on bands as narrow as its holes', whose masses depend strongly on the functional, and whose real carriers often hop as small polarons."}}, "run_times": {"this_property": ["r²SCAN single point with band energies, 5 runs (16 atoms, 120 k-points): from 10 s (bands at 78 k-points) to 21 s (bands at 320 k-points) on 16 vCPUs (AMD EPYC), summing to 75 s.", "r²SCAN single point with band energies, 2 runs (16 atoms, 120 k-points): 15 s (bands at 9 k-points) and 15 s (bands at 1 k-point) on 4 vCPUs (AMD EPYC).", "BoltzTraP2, band interpolation and Boltzmann transport (16 atoms, 10 bands, 599 irreducible k-points): 37 s on 4 vCPUs (Intel Xeon).", "Together these used 24 vCPU-minutes."]}}